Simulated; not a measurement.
{"formula": "MgSe", "space_group": "Fm-3m", "property": "lattice thermal conductivity", "of": {"temperature_K": 600}, "method": {"name": "the phonons' Boltzmann equation with three-phonon, four-phonon and isotope scattering, and wave-like tunnelling between branches, on forces from r²SCAN", "program": "The DFT code, phono3py 4.13 and FourPhonon 1.3, with our own scripts for the force constants", "known_error": "In our tests near 300 K, some in PBEsol, crystals that were too anharmonic for this method or had imaginary modes came out at 0.3 to 4 times the measured value."}, "notes": ["Wavevectors q are in the reciprocal axes of the conventional cell.", "The remaining notes are on the crystal's structure and ground state.", "A real form can lie above another if it is made at high pressure or temperature. DFT can also misrank two forms, as r²SCAN puts rutile above anatase, and hcp Co above bcc.", "The gap in r²SCAN is typically 20 to 30% too narrow, by our tests."], "caution": "Some of these results are doubtful; see the notes after them.", "structure": {"cell": {"a": 5.473}, "sites": [["Mg", "4a", 0, 0, 0], ["Se", "4b", 0.5, 0.5, 0.5]], "relaxed_in": "r²SCAN", "starting_structure": "a measured one from the Crystallography Open Database"}, "values": {"conductivity_W_per_m_K": null}, "ground_state": {"method": "r²SCAN", "program": "dft", "energy_above_hull_meV_per_atom": 11, "magnetic_order": "none"}, "notes_on_the_results": {"notes": ["The conductivity isn't settled, since at 600 K the calculated widths of its phonons are on average 8.5% of their frequencies, and we trust this perturbation theory only up to 8%. Without four-phonon scattering, whose calculated rates are unsure once they are so high, the mean width would be 4.9%. The fitted force constants give no imaginary phonon.", "The solution itself came to 4.47 W/(m K), as a mean over directions. That and the figures below may be far off, and count as no values. In our tests, crystals that were too anharmonic mostly came out at 0.4 to 0.9 times their measured conductivities, but CuI at 4 times. The force constants were fitted to the forces in 72 randomly displaced supercells, with Born charges found by perturbation theory with r²SCAN.", "The heat capacity is 1.99 MJ/(m³ K). In displacements as large as classical thermal motion's, the cubic forces are 29% of the harmonic ones. The strongest bonds set that figure, which says little of a loosely held atom. Over all the modes, most of which carry little heat, the phonons' widths are on average 8.5% of their frequencies, and would be 4.9% without four-phonon scattering. Four-phonon collisions make 32% of the scattering of those that carry the heat.", "Half of the heat is carried by phonons below 56 cm⁻¹, and nine tenths below 142, in a spectrum that reaches 332. Half is carried by free paths of over 25 nm, in modes that hold 0.65% of the heat capacity. Half is carried by phonons that are faster than 3.1 km/s, and half by those that live longer than 8.2 ps. These medians follow whichever modes still carry the heat, so more scattering can raise them.", "By frequency, in steps of 20 cm⁻¹ from zero, the shares of the heat are 17, 23, 12, 9, 9, 11, 9 and 5%, with 5% above 160. By branch, counted from the lowest at each wavevector, they are 25, 41, 30, 0, 0 and 4%.", "These are the 8 modes with the largest shares of the heat on this mesh of 9,261 wavevectors, each with its number of equivalent wavevectors, its frequency, speed and lifetime, and their joint share: branch 3 at q = (1/21, 1/21, 1/21), ×8, 28 cm⁻¹, 5.6 km/s, 89 ps, 10.1%; branch 2 at q = (2/21, 0, 0), ×6, 19 cm⁻¹, 3.2 km/s, 300 ps, 8.1%; branch 1 at q = (2/21, 0, 0), ×6, 19 cm⁻¹, 3.2 km/s, 300 ps, 8.1%; branch 2 at q = (2/21, 2/21, 0), ×12, 27 cm⁻¹, 3.3 km/s, 160 ps, 7.2%; branch 2 at q = (4/21, 2/21, 0), ×24, 42 cm⁻¹, 3.0 km/s, 44 ps, 2.9%; branch 1 at q = (1/7, 1/21, 1/21), ×24, 31 cm⁻¹, 3.1 km/s, 19 ps, 1.4%; branch 2 at q = (4/21, 0, 0), ×6, 37 cm⁻¹, 2.9 km/s, 81 ps, 1.2%; branch 1 at q = (4/21, 0, 0), ×6, 37 cm⁻¹, 2.9 km/s, 81 ps, 1.2%. The modes nearest Γ also stand for the longer waves that the mesh misses, so their shares, and those of the lowest frequencies, depend on the mesh. The four-phonon rates are sampled at random, so the lifetime and share of a mode that is scattered mostly that way can be far off.", "It would be 56% higher without four-phonon scattering, 1% higher with one isotope of each element, and the same by relaxation times. Tunnelling between modes gives 4% of it, or 0.18 W/(m K), which is left out of the shares of the heat above. Our own correction for the longest sound waves, which phono3py's mesh samples poorly, gives 12% of the conductivity. In grains of 100 nm, whose walls scatter every phonon, it is 2.73 W/(m K), or 61% as much. Of the heat in those grains, tunnelling aside, half is carried below 99 cm⁻¹ and nine tenths below 154, and the lowest three branches carry 93%. Tunnelling isn't calculated again for the mean values without four-phonon scattering, with one isotope of each element and in grains, but is held at 0.18 W/(m K).", "By the fitted force constants, the lowest optical mode at Γ is 183 cm⁻¹, with 76% of its kinetic energy on Mg and 24% on Se; and the lowest mode of the waves that double the cell, at X, is 88 cm⁻¹, moving the atoms mostly across the wavevector, with 70% of its kinetic energy on Se and 30% on Mg.", "At 600 K its phonons are strongly damped. Heat then also shifts their frequencies, which is left out, and can change the value by a third or more.", "A separate calculation of its harmonic spectrum, by frozen waves, found no imaginary mode at its own wavevectors.", "The remaining notes are on the crystal's structure and ground state.", "The crystal lies 11 meV per atom above another structure of this formula, one from the Materials Project in space group P6_3mc."]}, "run_times": {"this_property": ["Drawing of randomly displaced supercells: 1 s on 4 vCPUs (AMD EPYC).", "r²SCAN single point, 66 runs: from 10 s (18 atoms, 12 k-points) to 53 s (26 atoms, 18 k-points) on 4 vCPUs, summing to 25 min.", "r²SCAN single point, 10 runs: from 8 s (28 atoms, 18 k-points) to 20 s (30 atoms, 32 k-points) on 16 vCPUs (AMD EPYC), summing to 2.3 min.", "r²SCAN DFPT permittivity and Born charges with their ground state (2 atoms, 6×6×6 k-mesh, further k-points of its own for the field's response): 7 s on 4 vCPUs (AMD EPYC).", "phono3py and FourPhonon, phonon Boltzmann transport with three-phonon scattering and randomly sampled four-phonon processes, after a fit of force constants to given forces (2 atoms, 9,261 three-phonon q-points): 1.9 min on 16 vCPUs (AMD EPYC).", "Together these used 2.8 vCPU-hours."]}}